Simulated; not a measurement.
{"formula": "Ba2Cu(PO4)2", "space_group": "C2/m", "property": "a calculation that gave no result", "of": {"calculation": "magnetocrystalline anisotropy", "settings": {"functional": "r2SCAN", "self-consistent": false}}, "method": {"name": "magnetocrystalline anisotropy, for the crystal as relaxed in r²SCAN+U (U = 3 eV on Cu)", "program": "dft"}, "notes": ["The remaining notes are on the crystal's structure and ground state.", "In our tests on ten oxides and oxychlorides of divalent Cu, the gap in r²SCAN with a U missed measured ones by 0.4 eV on average, and was from 1.0 too narrow to 0.4 too wide.", "r²SCAN+U can choose the wrong magnetic order, or give one to a crystal that really has none."], "structure": {"cell": {"a": 12.198, "b": 5.147, "c": 6.893, "beta": 105.63}, "sites": [["Ba", "4i", 0.326, 0, 0.2856], ["Cu", "2a", 0, 0, 0], ["P", "4i", 0.3671, 0, 0.7987], ["O", "4i", 0.2454, 0, 0.6577], ["O", "4i", 0.4539, 0, 0.6771], ["O", "8j", 0.1217, 0.2563, 0.0623]], "relaxed_in": "r²SCAN+U (U = 3 eV on Cu)", "starting_structure": "a calculated one from the Open Quantum Materials Database"}, "ground_state": {"method": "r²SCAN+U", "program": "dft", "energy_above_hull_meV_per_atom": 0, "magnetic_order": "antiferromagnetic"}, "notes_on_the_results": {"notes": ["The anisotropy is not settled, since second variation couldn't be solved, and self-consistent runs alone aren't made for an order of so low a symmetry. The finest k-mesh has 24 points, with a smearing of 0.05 eV.", "The remaining notes are on the crystal's structure and ground state.", "The crystal's relaxation began in space group P-1 with 13 atoms in the primitive cell, and ended within 0.03 Å of the higher symmetry of space group C2/m."]}, "run_times": {"this_calculation": ["r²SCAN single point with force-theorem magnetic anisotropy, stopped by an error (26 atoms, 24 k-points, spin-polarised): 52 s on 16 vCPUs (AMD EPYC).", "r²SCAN single point (26 atoms, 24 k-points, spin-polarised): 18 s on 16 vCPUs (AMD EPYC).", "pymatgen, Ewald sums of magnetic dipoles: 1 s on 4 vCPUs (AMD EPYC).", "Together these used 19 vCPU-minutes."]}}